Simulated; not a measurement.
{"formula": "CoNi2PdAl4", "space_group": "R-3m", "property": "orbital make-up of the electronic states", "method": {"name": "r²SCAN, with Löwdin's projections of the states", "program": "our DFT code", "known_error": "In our tests on 61 crystals, our DFT code and VASP agreed within 0.05 eV on a centre and 1 point on a share nine times in ten, but another choice of orbitals often changes a share by 10 to 60% of itself, and typically moves a centre by 0.1 eV, or by 0.3 for an early metal's d and 0.7 for a metal's p."}, "notes": ["Our DFT code projects the states on free atoms' orbitals, made orthogonal by Löwdin's method, and our own script averages over energy, so counts and shares are approximate.", "A shell's centre is the mean energy of the middle 80% of its filled states, over all its element's atoms, and its marks are the means around their 10% and 90% points. Its count includes its share of the bonds, so a formally empty shell has one too.", "Energies are from the Fermi level, and states are counted down to −12 eV, or −17 for Al 3p. A shell may have gaps between its marks, so its centre is a mean and needn't be a level. Weight in a distant band can pull a mark far out, and the centre too.", "Densities of states are of both spins, and are converged to about 5%, except beside narrow peaks and in dips. Those at the Fermi level are averaged over about 0.1 eV, so beside a steep edge they take in its tail.", "The rest of the states lies in shells that aren't named, such as most elements' outer s, or in no orbital, as between the atoms. Most metals' empty p shells aren't projected on, so their neighbours' counts and shares take in part of that weight.", "The remaining notes are on the crystal's structure and ground state.", "r²SCAN puts the magnetic metals Cr, Fe and Co too low in energy beside many of their compounds, so one that has been made can seem unstable, most of all where that element is among its competing phases.", "r²SCAN can give a metal moments that are too large, or that the real one lacks, and can choose the wrong order."], "values": {"filled_shells": {"Co 3d": {"electrons_per_atom": 8.0, "centre_eV": -2.24, "lower_mark_eV": -4.1, "upper_mark_eV": -1.0}, "Ni 3d": {"electrons_per_atom": 8.9, "centre_eV": -2.35, "lower_mark_eV": -4.0, "upper_mark_eV": -1.2}, "Pd 4d": {"electrons_per_atom": 9.4, "centre_eV": -4.57, "lower_mark_eV": -6.4, "upper_mark_eV": -2.4}, "Al 3p": {"electrons_per_atom": 2.3, "centre_eV": -4.45, "lower_mark_eV": -8.3, "upper_mark_eV": -1.1}}, "states_at_the_fermi_level_per_eV_per_atom": 0.4, "mean_states_per_eV_per_atom_in_ranges_from_the_fermi_level": {"−1.5 to 0 eV": 0.55, "−0.3 to 0 eV": 0.47, "0 to 0.3 eV": 0.31, "0 to 1.5 eV": 0.3}, "shares_at_the_fermi_level_percent": {"Ni 3d": 31, "Al 3p": 30, "Co 3d": 16, "Pd 4d": 9, "the rest": 14}, "states_at_the_fermi_level_per_eV_per_atom_of_its_element": {"Co 3d": 0.52, "Ni 3d": 0.49, "Pd 4d": 0.3, "Al 3p": 0.24}}, "structure": {"cell": {"a": 4.116, "c": 20.277}, "sites": [["Co", "3a", 0, 0, 0], ["Ni", "6c", 0, 0, 0.252], ["Pd", "3b", 0, 0, 0.5], ["Al", "6c", 0, 0, 0.1209], ["Al", "6c", 0, 0, 0.3722]], "relaxed_in": "r²SCAN", "starting_structure": "a calculated one from the Alexandria database"}, "ground_state": {"method": "r²SCAN", "program": "our DFT code", "energy_above_hull_meV_per_atom": 45, "magnetic_order": "antiferromagnetic"}, "notes_on_the_results": {"notes": ["Within 1.5 eV of the Fermi level the density of states, per eV and atom and averaged over about 0.1 eV, is highest (1.15) at −1.45 eV. Within 1.5 eV of the Fermi level it is lowest (0.21) at the upper end of that range."]}, "run_times": {"this_property": ["Our DFT code, r²SCAN single point with density of states (16 atoms, 10×10×10 k-mesh, 19×19×19 k-mesh for the density of states, spin-polarised): 2.2 min on 16 vCPUs (AMD EPYC)."]}}